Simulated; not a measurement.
{"formula": "NaInCr2O8·2H2O", "space_group": "C2/m", "property": "relaxed structure and formation energy", "method": {"name": "r²SCAN", "program": "dft", "known_error": "On oxides and halides in our tests, it missed measured formation enthalpies by 0.07 eV per atom and volumes by 1% on average. Its competing phases and elements may have used one too. Put on one zero, their energies agreed within 0.13 meV per atom in nine of ten, but about one magnetic run in fifty ended in another state."}, "notes": ["The hull is built from a list of measured and predicted phases of these elements, in the same method. Most of those were relaxed by a learned potential and then loosely by DFT, which in a few left the potential's cell as it was.", "In our tests the cohesive energies of 22 transition metals missed by 0.4 eV per atom on average, and a compound carries its elements' errors in proportion.", "The formation energy leaves out zero-point energy, which matters with so much hydrogen.", "A label such as O1 counts that element's sites, in the structure's order.", "Through its 6 O, Na shares edges with 2 In, and corners with 6 Cr. Through its 6 O, In shares edges with 2 Na, and corners with 4 Cr. Through its 4 O, Cr shares corners with 3 Na and 2 In.", "Our list of phases has no other structure of this formula, so none was compared.", "In a chromate or an alkali metal's vanadate, the gap in r²SCAN can be too wide, as four were by 15 to 23% in our tests."], "caution": "Some of these results are doubtful; see the notes after them.", "values": {"formation_energy_eV_per_atom": -1.613, "energy_above_hull_meV_per_atom": 0, "cohesive_energy_eV_per_atom": 4.29, "band_gap_eV": 2.95, "gap_is_direct": true, "least_direct_gap_eV": 2.95, "density_g_per_cm3": 3.3, "volume_Å3_per_atom": 11.35, "magnetic_order": "none", "dimensions_of_bonding": 3, "is_polar": false, "nearest_neighbours_Å": {"O–H": 0.98, "Cr–O": 1.6, "In–O": 2.14, "Na–O": 2.54}, "neighbours": {"Na": "6 O (4 at 2.54 and 2 at 2.57 Å) [NaO₆ octahedron, angles 68 to 112°; 4 more O at 3.19 Å]", "In": "6 O at 2.14 Å [InO₆ octahedron, angles 84 to 96°]", "Cr": "4 O (1 at 1.60, 1 at 1.61 and 2 at 1.68 Å) [CrO₄ tetrahedron]", "O1": "2 H at 0.98 Å (114° apart) and 1 In at 2.14 Å", "O2": "1 Cr at 1.61 Å and 1 Na at 2.57 Å", "O3": "1 Cr at 1.60 Å", "O4": "1 Cr at 1.68 Å, 1 In at 2.14 Å (Cr–O–In 139°) and 1 Na at 2.54 Å", "H1 and H2": "1 O at 0.98 Å, facing 1 O at 1.68 to 1.73 Å (O–H···O 159 to 161°)"}, "shortest_distances_of_other_pairs_Å": {"Na–Cr": 3.5, "In–Cr": 3.57, "Na–In": 3.66}, "lowest_mixture_of_other_formulas": [{"formula": "In(OH)3", "space_group": "R-3", "share_of_atoms": 0.389, "formation_energy_eV_per_atom": -1.374, "structure_is_from": "the Materials Project"}, {"formula": "NaCr3O8", "space_group": "C2/m", "share_of_atoms": 0.333, "formation_energy_eV_per_atom": -2.023, "structure_is_from": "the Materials Project"}, {"formula": "Na2Cr2O7", "space_group": "P-1", "share_of_atoms": 0.153, "formation_energy_eV_per_atom": -1.956, "structure_is_from": "the Materials Project"}, {"formula": "H2O", "space_group": "Cmc2_1", "share_of_atoms": 0.083, "formation_energy_eV_per_atom": -1.045, "structure_is_from": "the Materials Project"}, {"formula": "O2", "space_group": "C2/m", "share_of_atoms": 0.042, "formation_energy_eV_per_atom": -0.028, "structure_is_from": "the Materials Project"}], "energy_above_that_mixture_meV_per_atom": -17}, "measured": ["Measured at an unlisted temperature: a = 10.741 Å, b = 5.567 Å, c = 7.497 Å and β = 113.78° (Kolitsch, Acta Crystallographica C, 2006; COD 2015315). The relaxed volume is 0.4% smaller. In the measured cell, the relaxed fractional coordinates put every atom but H within 0.10 Å of its measured place, and every H within 0.17 Å. A measured place of H is often rough, above all where it was found with X-rays, which hardly see H and put it too near the atom that it is bonded to.", "Measured: volume 11.40 Å³/atom (293 K, diffraction)."], "structure": {"cell": {"a": 10.773, "b": 5.608, "c": 7.323, "beta": 112.5}, "sites": [["Na", "2a", 0, 0, 0], ["In", "2c", 0, 0, 0.5], ["Cr", "4i", 0.386, 0, 0.1765], ["O", "4i", 0.2104, 0, 0.5601], ["O", "4i", 0.251, 0, 0.2222], ["O", "4i", 0.3483, 0, 0.943], ["O", "8j", 0.0232, 0.2547, 0.7278], ["H", "4i", 0.2456, 0, 0.4548], ["H", "4i", 0.2796, 0, 0.6944]], "relaxed_in": "r²SCAN", "before_relaxation": {"source": "a measured one from the Crystallography Open Database", "space_group": "C2/m", "cell": {"a": 10.741, "b": 5.567, "c": 7.497, "beta": 113.78}, "sites": [["Na", "2a", 0, 0, 0], ["In", "2c", 0, 0, 0.5], ["Cr", "4i", 0.3889, 0, 0.1855], ["O", "4i", 0.2171, 0, 0.5714], ["O", "4i", 0.2508, 0, 0.2215], ["O", "4i", 0.3521, 0, 0.9572], ["O", "8j", 0.0193, 0.2525, 0.7181], ["H", "4i", 0.24, 0, 0.472], ["H", "4i", 0.271, 0, 0.693]]}}, "notes_on_the_results": {"notes": ["A learned potential took the relaxation's first steps, and DFT finished it. Its relaxation looked for no distortion of lower symmetry, except any that an order of spins or orbitals brings. A separate calculation of its harmonic phonons, in the same method, gave an imaginary mode. That may mean that the crystal would distort at 0 K. These values are for the structure as given.", "The formation energy is relative to bcc Na, tetragonal In, antiferromagnetic bcc Cr, O₂ molecules and H₂ molecules.", "The relaxed crystal is itself among the listed phases, one from the Materials Project, and the Materials Project or the COD lists a sample in its space group.", "No moments survive from a start with parallel spins.", "The band gap is direct, at the zone-boundary point k = (1, 0, −0.5). Here k is in the reciprocal axes of the conventional cell."]}, "run_times": {"relaxation_and_ground_state": ["r²SCAN single point (18 atoms, 48 k-points, spin-polarised): 14 s on 4 vCPUs (AMD EPYC).", "r²SCAN single point (18 atoms, 200 k-points): 5 s on 16 vCPUs (AMD EPYC).", "r²SCAN relaxation (18 atoms, 48 k-points, 9 steps): 8 s on 16 vCPUs (AMD EPYC).", "r²SCAN single point with band energies (18 atoms, 48 k-points, bands at 89 k-points): 6 s on 16 vCPUs (AMD EPYC).", "r²SCAN single point with band energies, 2 runs (18 atoms, 48 k-points): 8 s (bands at 15 k-points) and 9 s (bands at 14 k-points) on 4 vCPUs (AMD EPYC).", "Together these used 7.1 vCPU-minutes."]}}